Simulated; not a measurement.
{"formula": "PrFe2", "space_group": "Fd-3m", "property": "Bader charges", "method": {"name": "r²SCAN, with Bader's analysis of the density", "program": "our DFT code", "known_error": "In our tests on ten compounds of lanthanides with 4f in the core, our DFT code's charge on the lanthanide was 0.03 to 0.08 e higher than VASP's, and no other element's differed by more."}, "notes": ["A Bader charge is not an oxidation state: in a salt it's usually smaller, and in an alloy it also counts how the atoms share the space.", "Our own script averages the atoms' charges, and gives any maximum of the density on a bond between two like atoms of a non-metal or metalloid to those atoms.", "Electrons between the atoms, as in an electride, count as an atom's unless the density has a maximum there.", "The remaining notes are on the crystal's structure and ground state.", "A real form can lie above another if it is made at high pressure or temperature. DFT can also misrank two forms, as r²SCAN puts rutile above anatase, and hcp Co above bcc.", "Pr is calculated as trivalent, with its 4f electrons held in the core, so their moment and levels are left out. Its PAW file is pslibrary's, regenerated with an added f projector that was set by agreement with VASP.", "r²SCAN puts the magnetic metals Cr, Fe and Co too low in energy beside many of their compounds, so one that has been made can seem unstable, most of all where that element is among its competing phases.", "r²SCAN can give a metal moments that are too large, or that the real one lacks, and can choose the wrong order."], "caution": "The crystal's structure or ground state is in some doubt; see the notes after the results.", "values": {"mean_charges_e": {"Pr": 1.05, "Fe": -0.53}, "mean_basin_volumes_Å3": {"Pr": 20.0, "Fe": 16.8}}, "structure": {"origin_choice": 2, "cell": {"a": 7.542}, "sites": [["Pr", "8a", 0.125, 0.125, 0.125], ["Fe", "16d", 0.5, 0.5, 0.5]], "relaxed_in": "r²SCAN", "starting_structure": "a calculated one from the Materials Project"}, "ground_state": {"method": "r²SCAN", "program": "our DFT code", "energy_above_hull_meV_per_atom": 221, "magnetic_order_without_4f_moments": "ferromagnetic"}, "notes_on_the_results": {"notes": ["The remaining notes are on the crystal's structure and ground state.", "Another structure of this formula, one built by analogy with a form of TbFe₂, in space group P6_3/mmc, lies 30 meV per atom below the crystal."]}, "run_times": {"this_property": ["Our DFT code, r²SCAN single point with Bader charges (6 atoms, 1,024 k-points, spin-polarised): 26 s on 4 vCPUs (AMD EPYC)."]}}